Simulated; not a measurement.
{"formula": "SrRh2F11", "space_group": "I4/mcm", "property": "band gap and magnetic moments under pressure", "method": {"name": "r²SCAN, from cells of slightly less and more volume with the shape and atoms relaxed, at 0 K", "program": "dft", "known_error": "In our tests of r²SCAN on nine mostly stiff crystals without moments, the gap's dE/d ln V was on average 1.0 eV from the measured one and its dE/dP 7 meV per GPa, though a soft crystal's error per GPa can be many times that, and those tests say nothing of a magnet's slopes."}, "notes": ["The remaining notes are on the crystal's structure and ground state.", "r²SCAN can choose the wrong magnetic order, or give one to a crystal that really has none."], "caution": "Some of these results are doubtful; see the notes after them.", "structure": {"cell": {"a": 8.948, "c": 10.621}, "sites": [["Sr", "4a", 0, 0, 0.25], ["Rh", "8h", 0.1573, 0.6573, 0], ["F", "4d", 0, 0.5, 0], ["F", "8h", 0.3017, 0.8017, 0], ["F", "32m", 0.0551, 0.2339, 0.3746]], "relaxed_in": "r²SCAN", "starting_structure": "a calculated one from the Alexandria database"}, "values": {"gap_slope_with_pressure_meV_per_GPa": -6.5, "gap_slope_with_log_volume_eV": 0.31, "least_direct_gap_slope_with_log_volume_eV": 0.21, "log_moment_slope_with_log_volume": 0.03, "hydrostatic_bulk_modulus_GPa": 47.9}, "ground_state": {"method": "r²SCAN", "program": "dft", "energy_above_hull_meV_per_atom": 20, "band_gap_eV": 0.11, "magnetic_order": "ferromagnetic", "kind_of_order_is_decided_in_this_method": false}, "notes_on_the_results": {"notes": ["With 1% less and more volume (steps of 0.01 in ln V), and the shape and atoms relaxed, in the same magnetic order, the pressure changes by +0.50 and −0.46 GPa, which is a bulk modulus of 47.9 GPa. Each 1% of volume changes a by 0.22% and c by 0.55%.", "The r²SCAN gap changes by −3 meV when squeezed and by +3 meV when stretched, so dE/d ln V is 0.31 eV and dE/dP is −6.5 meV per GPa.", "The least direct gap changes by −2 meV when squeezed and by +2 meV when stretched, so its dE/d ln V is 0.21 eV and its dE/dP is −4.4 meV per GPa.", "The integral of the spin density's size, which is 0.23 μB per atom, changes by −0.03% when squeezed and by +0.03% when stretched, so d ln m/d ln V is 0.03. The net moment doesn't change.", "Its elastic constants didn't settle whether the structure is mechanically stable, and these results are for it with its symmetry kept.", "A slope of under 1 eV in the volume is within the method's error, so even its sign is unsure.", "The remaining notes are on the crystal's structure and ground state.", "The magnetic order is undecided, since no other order was obtained on this structure.", "A distortion to a lower symmetry shifts atoms by up to 0.06 Å, which is averaged out in the structure that is given.", "Without a U, the gap in r²SCAN of a compound with moments on an open d shell can be several times too narrow.", "The ground state leaves out spin–orbit coupling, which is strong on Rh, and can change or remove the moments, and with them the order and any gap."]}, "run_times": {"this_property": ["r²SCAN relaxation in a fixed cell, 6 runs (28 atoms, 105 k-points, spin-polarised): from 68 s (2 steps) to 8.5 min (7 steps) on 16 vCPUs (AMD EPYC), summing to 18 min.", "r²SCAN single point with band energies, 3 runs (28 atoms, 105 k-points, bands at 68 k-points, spin-polarised): 74 s to 2.8 min each on 16 vCPUs (AMD EPYC), summing to 5.4 min.", "Together these used 6.2 vCPU-hours."]}}